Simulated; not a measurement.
{"formula": "Y2Pd2Ga", "space_group": "Immm", "property": "optical response and colour of a metal", "method": {"name": "r²SCAN", "program": "dft", "known_error": "In our tests on 21 metals, its reflectance near 633 nm missed the measured one by 4 percentage points in the median, but by 19 to 28 in copper, TiN and AuAl₂, and in an earlier test by 38 in VN."}, "notes": ["The spectrum is that of independent particles, without local fields or spin–orbit coupling. The free electrons' damping isn't calculated, but taken as 0.1 eV. The transitions between bands are smeared by 0.1 eV, and their lifetimes, which would smooth peaks and dips, are left out.", "A reflectance is a flat surface's at normal incidence, and the colour is that of its mirror reflection in daylight. They and ε are means over polarisations. The film is free-standing and has that mean ε, and the sunlight is AM1.5G. The sphere is far smaller than the wavelength, and a value for a range is a mean over photon energy. The dip is the lowest clear local minimum from 390 to 750 nm, and its place is only rough.", "The lowest plasmon is taken as the first energy at which ε₁ rises through zero with an ε₂ under 2, or under 5 if that zero is sharp. The strongest peak of energy loss can lie far higher. Over 8 eV ε₁ often grazes zero, so the plasmon can be many eV wide, and another zero could have counted. Its energy hasn't been tested against measurement."], "caution": "The crystal's structure or ground state is in some doubt; see the notes after the results.", "structure": {"cell": {"a": 4.357, "b": 5.652, "c": 8.389}, "sites": [["Y", "4i", 0, 0, 0.2983], ["Pd", "4g", 0, 0.2616, 0], ["Ga", "2b", 0, 0.5, 0.5]], "relaxed_in": "r²SCAN", "starting_structure": "a calculated one from the Alexandria database"}, "values": {"unscreened_plasma_energy_of_free_electrons_eV": 4.19, "least_unscreened_plasma_energy_over_polarisations_eV": 2.63, "polarisation_of_plasmon_and_onset": "along a", "lowest_plasmon_eV": 12.57, "interband_onset_eV": null, "reflectance_percent": {"450 nm": 37, "550 nm": 55, "633 nm": 62, "650 nm": 62}, "permittivity_at_633_nm": {"ε1": -7.1, "ε2": 14}, "dip_in_reflectance": {"wavelength_nm": 400, "reflectance_percent": 31}, "interband_ε2": {"0.5 eV": 53, "0.75 eV": 33, "1 eV": 31, "1.25 eV": 31, "1.5 eV": 21, "2 eV": 13, "3 eV": 6.4, "5 eV": 8.0}, "plasmonic_quality_−ε1/ε2_at_633_nm": 0.5, "colour_CIELAB": {"L*": 79, "a*": 1, "b*": 18, "C*": 18}, "sunlight_absorbed_by_an_opaque_piece_percent": 41, "daylight_through_a_10_nm_film_percent": 38, "width_of_hyperbolic_range_eV": 0.0, "absorption_of_a_small_sphere_in_water_um2_per_um3": {"400 to 700 nm": 26, "700 to 1350 nm": 5.4}, "mean_interband_ε2_from_800_to_2500_nm": 32}, "ground_state": {"method": "r²SCAN", "program": "dft", "energy_above_hull_meV_per_atom": 37, "magnetic_order": "none"}, "notes_on_the_results": {"notes": ["The free electrons' plasma energy is 4.19 eV (5.3 along a, 2.6 along b and 4.2 along c). The plasmon is given for light polarised along a, where the crystal conducts best. That polarisation's ε₁ first rises through zero at 2.69 eV, but with an ε₂ of 4.1 that is too damped to count as a plasmon. With such a loss a zero counts only if its width is under a fifth of its energy, and this one's width is 0.89 eV. The lowest zero that is sharp, or has little loss, is the plasmon at 12.57 eV.", "Up to 8 eV, the mean ε₂ of the transitions between bands has local peaks of 12 at 3.9 eV and 4.4 at 7.0 eV. For light polarised along a, the ε₂ of the transitions between bands is already over 1 at 0.3 eV, the lowest energy that is looked at, so no onset is given. A clear window, in which it stays under 1 just above the plasmon, is looked for only where the plasmon lies under 5 eV.", "At 633 nm, depending on the polarisation, it reflects 66% along a, 59% along b and 61% along c, a contrast of 6 points by the unrounded values.", "Between 0.5 and 5 eV, a small sphere of it in water absorbs with its most prominent peak at 2.48 eV, where its cross-section for each volume is 35 μm² per μm³ and ε is −2.0 + 4.7i for the polarisation that absorbs most. By 5 eV that cross-section has risen further, to 61. The sphere's plasmon needs ε₁ near −3.5 and a small ε₂.", "From 2.69 eV to 4.57 eV, ε₁ is negative for one polarisation and positive for another, and that is the widest of several such stretches. But to count as hyperbolic it has to be larger in size than ε₂ in both, and no such range is 0.05 eV wide. Within that stretch it comes nearest at 3.04 eV, where ε is 4.0 + 4.0i along a, −3.4 + 10i along b and 1.9 + 4.1i along c.", "The remaining notes are on the crystal's structure and ground state.", "Learned potentials relaxed some other structures of this formula and put them higher, and DFT didn't calculate them, so one may still be lower."]}, "run_times": {"this_property": ["r²SCAN single point with independent-particle optics (5 atoms, 576 k-points, 288-point k-mesh for the optics, 88 bands, k·p interpolation between the k-points): 53 s on 4 vCPUs (AMD EPYC)."]}}